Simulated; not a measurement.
{"formula": "Na3MnSc2S6", "space_group": "C2/m", "property": "band gap", "method": {"name": "HSE06, without phonons or spin–orbit coupling", "program": "dft", "known_error": "In our tests on 44 magnetic insulators of 3d metals, HSE06 missed the measured gap, mostly an edge of absorption, by 0.7 eV on average, and was usually too wide."}, "notes": ["The least direct gap is taken within one spin.", "HSE06's band edges were sought on its k-mesh, at points where the ground state's bands lie at or near their edges, and where its own levels pointed to a narrower gap. So a place that symmetry doesn't fix is usually taken from those bands, and is only rough.", "HSE06 can hold up moments and open a false gap in a compound that is really a metal, as many with one d electron or a mixed valence are.", "Coordinates of k are in the reciprocal axes of the conventional cell.", "The remaining notes are on the crystal's structure and ground state.", "r²SCAN can give a metal moments that are too large, or that the real one lacks, and can choose the wrong order."], "caution": "The crystal's structure or ground state is in some doubt; see the notes after the results.", "values": {"band_gap_eV": 0.67, "gap_type": "indirect", "valence_top_at": "zone-boundary point k = (0, 1, 0)", "conduction_bottom_at": "near k = (0.35, 0, −0.27)", "least_direct_gap_eV": 0.78, "least_direct_gap_at": "zone-boundary point k = (0, 1, 0)"}, "structure": {"cell": {"a": 6.376, "b": 11.235, "c": 6.878, "beta": 107.44}, "sites": [["Na", "2a", 0, 0, 0], ["Na", "4g", 0, 0.3325, 0], ["Mn", "2d", 0, 0.5, 0.5], ["Sc", "4h", 0, 0.1695, 0.5], ["S", "4i", 0.255, 0, 0.7048], ["S", "8j", 0.2391, 0.3363, 0.7185]], "relaxed_in": "r²SCAN", "starting_structure": "a calculated one from the Alexandria database"}, "ground_state": {"method": "r²SCAN", "program": "dft", "energy_above_hull_meV_per_atom": 31, "band_gap_eV": 0.0, "magnetic_order": "ferromagnetic", "kind_of_order_is_decided_in_this_method": false}, "notes_on_the_results": {"notes": ["Both edges belong to the majority spin.", "The structure was relaxed as a metal's, since r²SCAN leaves it no gap.", "The remaining notes are on the crystal's structure and ground state.", "The magnetic order is undecided, since the lowest states are too close to rank with confidence.", "The gap depends on the order: in r²SCAN and on the same k-points, another state, with opposed spins and no net moment, has a gap of 0.26 eV.", "The ground state's bands, in r²SCAN, touch or overlap only slightly, and that functional can close a real gap."]}, "run_times": {"this_property": ["HSE06 single point with band energies, 3 runs (12 atoms, 80 k-points, spin-polarised): from 53 s to 2.3 min (both of those: bands at 6 k-points) on 16 vCPUs (Intel Xeon), summing to 4.5 min.", "PBEsol+U single point, 2 runs (12 atoms, 18 k-points, spin-polarised): 10 s each on 4 vCPUs (Intel Xeon).", "PBEsol+U search for the lowest filling of the orbitals (12 atoms, 18 k-points, spin-polarised, light settings): 8 s on 4 vCPUs (Intel Xeon).", "Together these used 74 vCPU-minutes."]}}